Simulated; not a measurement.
{"formula": "Ni2Pd5Au5", "space_group": "C2/m", "property": "Bader charges", "method": {"name": "r²SCAN, with Bader's analysis of the density", "program": "our DFT code", "known_error": "In our tests on over 100 crystals, our DFT code's and VASP's mean charges of an element differed by 0.01 e in the median, and by about 0.3 e at most, in perchlorates, where our DFT code's match a calculation with all the electrons."}, "notes": ["Sites are numbered by element in the order of the structure's list, and are given only where an element's atoms differ by 0.05 e or more.", "A Bader charge is not an oxidation state: in a salt it's usually smaller, and in an alloy it also counts how the atoms share the space.", "Our own script averages the atoms' charges, and gives any maximum of the density on a bond between two like atoms of a non-metal or metalloid to those atoms.", "Electrons between the atoms, as in an electride, count as an atom's unless the density has a maximum there.", "The values leave out spin–orbit coupling.", "The remaining notes are on the crystal's structure and ground state.", "r²SCAN can give a metal moments that are too large, or that the real one lacks, and can choose the wrong order."], "caution": "The crystal's structure or ground state is in some doubt; see the notes after the results.", "values": {"mean_charges_e": {"Ni": 0.46, "Pd": 0.0, "Au": -0.18}, "charges_of_unlike_sites_e": {"Pd1": -0.02, "Pd2": -0.05, "Pd3": 0.05, "Au1": -0.1, "Au2": -0.23, "Au3": -0.17}, "mean_basin_volumes_Å3": {"Ni": 11.1, "Pd": 15.2, "Au": 17.4}}, "structure": {"cell": {"a": 12.067, "b": 3.922, "c": 8.789, "beta": 117.28}, "sites": [["Ni", "4i", 0.3323, 0, 0.0028], ["Pd", "2a", 0, 0, 0], ["Pd", "4i", 0.0904, 0, 0.7665], ["Pd", "4i", 0.1671, 0, 0.5006], ["Au", "2d", 0, 0.5, 0.5], ["Au", "4i", 0.2483, 0, 0.2336], ["Au", "4i", 0.419, 0, 0.7566]], "relaxed_in": "r²SCAN", "starting_structure": "a calculated one from the Alexandria database"}, "ground_state": {"method": "r²SCAN", "program": "our DFT code", "energy_above_hull_meV_per_atom": 56, "magnetic_order": "ferromagnetic", "kind_of_order_is_decided_in_this_method": false}, "notes_on_the_results": {"notes": ["The remaining notes are on the crystal's structure and ground state.", "The magnetic order is undecided, since the lowest states are too close to rank with confidence."]}, "run_times": {"this_property": ["Our DFT code, r²SCAN single point with Bader charges, with its SCF unconverged (12 atoms, 640 k-points, spin-polarised): 9.8 min on 16 vCPUs (Intel Xeon).", "Our DFT code, r²SCAN single point with Bader charges (12 atoms, 640 k-points, spin-polarised): 11 min on 32 vCPUs (Intel Xeon).", "Together these used 8.3 vCPU-hours."]}}